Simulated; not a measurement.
{"formula": "AgAuCl4", "space_group": "C2/c", "property": "point defect", "of": {"defect": "interstitial Cl"}, "method": {"name": "r²SCAN+rVV10 supercell at one k-point, searched from several starting structures in PBEsol, corrected for its size, and set against HSE06's band edges", "program": "VASP 6.6.1, with our DFT code for the band edges and the permittivity, and pydefect 0.10.1 for the correction"}, "notes": ["Charges from +1 to −1 were calculated, in a supercell of 60 atoms whose images lie 11.8 Å apart. There, at one mean-value k-point, away from Γ, VASP relaxed eight defect structures with PBEsol, and then, with r²SCAN+rVV10, the best at each charge that the defect held. A relaxation stops, often at its first step in the second functional, once it is predicted to gain under 4 meV more in the first or 8 meV in the second, and that gain is counted. One that runs out of steps may have up to 50 meV left. The size correction (after Kumagai and Oba) uses a static permittivity of 5.8 to 8.4 by axis.", "The band edges are HSE06's, by our DFT code, 1.8 eV apart. Aligned by the mean electrostatic potential, HSE06's valence-band top lies 0.74 eV below r²SCAN+rVV10's, and its conduction-band bottom 0.36 eV above r²SCAN+rVV10's, whose gap is 0.67 eV with the supercell's settings. These values leave out spin–orbit coupling, which widens the ground state's gap by 0.03 eV. Unless it is said below, a deep level stays put while those edges move, so its depth changes by that edge's shift.", "Only its likeliest places were calculated, so a lower one may have been missed. Only the nearest neighbours are listed, so longer bonds may be left out.", "The remaining notes are on the crystal's structure and ground state.", "r²SCAN+rVV10 puts Cu's and Ag's filled d levels too high, so such a compound's gap is typically 1 to 2 eV too narrow, and can close."], "caution": "Some of these results are doubtful; see the notes after them.", "structure": {"cell": {"a": 12.405, "b": 4.024, "c": 13.041, "beta": 117.84}, "sites": [["Ag", "4e", 0, 0.4836, 0.25], ["Au", "4a", 0, 0, 0], ["Cl", "8f", 0.1206, 0.016, 0.4087], ["Cl", "8f", 0.1404, 0.3197, 0.6502]], "relaxed_in": "r²SCAN+rVV10", "starting_structure": "a measured one from the Crystallography Open Database"}, "values": {"stable_charges": null, "transition_levels": null, "formation_energy_with_fermi_level_at_valence_band_top_eV": null, "formation_energy_with_fermi_level_in_mid_gap_eV": null}, "ground_state": {"method": "r²SCAN+rVV10", "program": "our DFT code", "energy_above_hull_meV_per_atom": 0, "magnetic_order": "none"}, "notes_on_the_results": {"notes": ["The defect's levels aren't settled, since at a charge of −1 the whole cell rearranged. Started from the same rearrangement, the perfect supercell gains nothing that matters in PBEsol, so the rearrangement is the defect's own, and reaches too far for this cell.", "The study goes on without counting those runs of the defect, so none of the numbers below is settled. That leaves no calculated state at a charge of −1, though one there may be stable. It may lie far lower, so any formation energy below may be far too high, and any charge beyond those that were calculated is a guess. As the Fermi level rises through the gap, the defect's charge goes from +1 to 0. (+1/0) lies 0.92 eV above the valence-band top and 0.86 eV below the conduction-band bottom: its electron traps itself on and around one Au (one with 4 Cl neighbours). That comes from the closed shell's own orbital, counted from the band edge, which avoids the self-interaction that spreads such a carrier. This level moves with that edge, so HSE06's shift is no part of its depth. In our tests an electron that spreads this far over its neighbours came out up to 1 eV deeper than in HSE06, where that charge often wasn't stable.", "At a charge of +1, it has 2 Cl at 2.28 Å. At a charge of 0 the defect has the trapped electron. 38% of its orbital is on one Au, with 47% in all on four Cl nearby. The Au's 4 bonds to Cl, of 2.29 to 2.35 Å, lengthen by between 0.05 and 0.17 Å. Another bond of 2.27 Å, between two Cl, lengthens by 0.18 Å.", "Formation energy, not settled: 1.78 eV with the Fermi level in mid-gap (0.90 eV at the valence-band top and 1.82 eV at the conduction-band bottom), with a chemical potential, counted from the element at 0 K, of −0.70 eV for Cl, in equilibrium with elemental Au and solid AgCl from the Materials Project. By these energies the crystal can't form from Cl₂ at 1000 K and 1 bar (−1.20 eV for Cl), so the growth that needs the least of that gas is taken, whether or not it is the best.", "At a charge of −1 at least one starting structure didn't settle, or rearranged the whole cell, and is left out.", "These further numbers aren't settled. A state at a charge of −1 isn't counted, since the whole cell rearranged. If it is counted, then by r²SCAN+rVV10's own states, at +1, 0 and −1, without the trapped one, (0/−1) lies 0.47 eV below the conduction-band bottom. The distortion that traps the electron costs 0.33 eV, so that its light would peak at 0.58 eV."], "on_the_method": {"known_error": "This sort of defect wasn't checked systematically, but donors' levels deeper than 0.1 eV were 0.4 eV from measured ones on average, and anion vacancies' 0.6 eV; formation energies were 0.5 eV off for Schottky and Frenkel pairs, nearly all in halides, and a like calculation of neutral oxygen vacancies was 0.8 eV off."}}, "run_times": {"this_property": ["Our DFT code, r²SCAN single point, 2 runs (12 atoms): 18 s (36 k-points) and 40 s (162 k-points) on 4 vCPUs (AMD EPYC).", "Our DFT code, r²SCAN single point with band energies (12 atoms, 108 k-points, bands at 146 k-points): 13 s on 16 vCPUs (AMD EPYC).", "Our DFT code, r²SCAN single point with band energies (12 atoms, 108 k-points, bands at 5 k-points): 27 s on 4 vCPUs (AMD EPYC).", "Our DFT code, HSE06 single point with band energies (12 atoms, 64 k-points, bands at 1 k-point): 3.6 min on 16 vCPUs (Intel Xeon).", "Our DFT code, r²SCAN single point with band energies (12 atoms, 100 k-points, bands at 4 k-points): 12 s on 4 vCPUs (Intel Xeon).", "Our DFT code, r²SCAN DFPT Γ-point phonons, permittivity and Born charges with their ground state (12 atoms, 162 k-points, further k-points of its own for the field's response): 90 s on 16 vCPUs (Intel Xeon).", "pydefect, finite-size charge corrections, 14 runs: 2 to 4 s each on 4 vCPUs, summing to 39 s.", "Its runs, timed or not, include those on the perfect crystal, and any on an element, but not those behind its hull of competing phases."]}}